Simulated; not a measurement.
{"formula": "ThCuSi", "space_group": "P-6m2", "property": "orbital make-up of the electronic states", "method": {"name": "r²SCAN, with Löwdin's projections of the states", "program": "our DFT code", "known_error": "In our tests on 61 crystals, our DFT code and VASP agreed within 0.05 eV on a centre and 1 point on a share nine times in ten, but another choice of orbitals often changes a share by 10 to 60% of itself, and typically moves a centre by 0.1 eV, or by 0.3 for an early metal's d and 0.7 for a metal's p."}, "notes": ["Our DFT code projects the states on free atoms' orbitals, made orthogonal by Löwdin's method, and our own script averages over energy, so counts and shares are approximate.", "A shell's centre is the mean energy of the middle 80% of its filled states, over all its element's atoms, and its marks are the means around their 10% and 90% points. Its count includes its share of the bonds, so a formally empty shell has one too.", "Energies are from the Fermi level, and states are counted down to −12 eV, or −17 for Th 6d and Si 3p. A shell may have gaps between its marks, so its centre is a mean and needn't be a level. Weight in a distant band can pull a mark far out, and the centre too.", "Densities of states are of both spins, and are converged to about 5%, except beside narrow peaks and in dips. Those at the Fermi level are averaged over about 0.1 eV, so beside a steep edge they take in its tail.", "The rest of the states lies in shells that aren't named, such as most elements' outer s, or in no orbital, as between the atoms. Most metals' empty p shells aren't projected on, so their neighbours' counts and shares take in part of that weight.", "The d shell of Th is wide enough to take in part of the neighbours' states, so its weight in the filled states and at the Fermi level can be too high.", "The f shell of Th is empty in the free atom, so its count is mixed in from other states, and its weight in the filled states and at the Fermi level depends much on the projection.", "These states are calculated without spin–orbit coupling, which would split Th 5f and Th 6d."], "caution": "The crystal's structure or ground state is in some doubt; see the notes after the results.", "structure": {"cell": {"a": 4.104, "c": 4.153}, "sites": [["Th", "1a", 0, 0, 0], ["Cu", "1d", "1/3", "2/3", 0.5], ["Si", "1f", "2/3", "1/3", 0.5]], "relaxed_in": "r²SCAN", "starting_structure": "a calculated one from the Alexandria database"}, "values": {"filled_shells": {"Th 6d": {"electrons_per_atom": 2.9, "centre_eV": -2.35, "lower_mark_eV": -6.8, "upper_mark_eV": -0.3}, "Th 5f": {"electrons_per_atom": 0.5, "centre_eV": -1.84, "lower_mark_eV": -4.9, "upper_mark_eV": -0.3}, "Cu 3d": {"electrons_per_atom": 9.6, "centre_eV": -3.65, "lower_mark_eV": -4.3, "upper_mark_eV": -2.6}, "Si 3p": {"electrons_per_atom": 3.1, "centre_eV": -2.58, "lower_mark_eV": -5.0, "upper_mark_eV": -0.8}}, "states_at_the_fermi_level_per_eV_per_atom": 0.6, "mean_states_per_eV_per_atom_in_ranges_from_the_fermi_level": {"−1.5 to 0 eV": 0.71, "−0.3 to 0 eV": 0.5, "0 to 0.3 eV": 0.68, "0 to 1.5 eV": 0.51}, "shares_at_the_fermi_level_percent": {"Th 6d": 62, "Th 5f": 11, "Si 3p": 9, "Cu 3d": 6, "the rest": 12}, "states_at_the_fermi_level_per_eV_per_atom_of_its_element": {"Th 6d": 1.11, "Th 5f": 0.19, "Cu 3d": 0.11, "Si 3p": 0.17}}, "ground_state": {"method": "r²SCAN", "program": "our DFT code", "energy_above_hull_meV_per_atom": 0, "magnetic_order": "ferromagnetic"}, "notes_on_the_results": {"notes": ["Within 1.5 eV of the Fermi level the density of states, per eV and atom and averaged over about 0.1 eV, is highest (1.15) at −1.10 eV. It stays above half of that from −2.33 to −0.38 eV, which reaches beyond those 1.5 eV. Within 1.5 eV of the Fermi level it is lowest (0.15) at +0.70 eV.", "The remaining notes are on the crystal's structure and ground state.", "DFT often gives a metal weak moments that the real one lacks, so this one's may not be real."]}, "run_times": {"this_property": ["Our DFT code, r²SCAN single point with density of states (3 atoms, 900 k-points, 5,776-point k-mesh for the density of states, spin-polarised): 1.7 min on 4 vCPUs (Intel Xeon)."]}}